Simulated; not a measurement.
{"formula": "Ca2Mg(BO3)2", "space_group": "C2/m", "property": "phonon spectrum", "method": {"name": "harmonic phonons by finite displacements in r²SCAN", "program": "The DFT code for the forces and phonopy 4.13 for the interpolation, with our own scripts for the force constants and sums", "known_error": "In our tests of r²SCAN on insulators without moments, the highest optical frequency at Γ, without any longitudinal shift, was typically 1.3% from the measured one (91 crystals) and the entropy at 298 K 1.2% (62), with nine in ten within about 6 and 4%, but one soft polar mode was 30% too low."}, "notes": ["The force constants are from frozen waves at 6 distinct wavevectors, on a superlattice that is at least 10 Å across.", "The LO–TO splitting is from Born charges and ε∞ found by perturbation theory with r²SCAN.", "The optical frequencies at Γ are without the shift of the longitudinal modes.", "The sums over the modes are given whether or not the crystal survives to each temperature, and leave out anharmonicity and thermal expansion.", "An instability between the calculated wavevectors could be missed, as could a weak one to a uniform strain.", "The Debye temperature is that of a Debye spectrum with the same mean frequency, and can lie far from the usual one, which rests on the sound waves.", "Wavevectors q are in the reciprocal axes of the conventional cell.", "The remaining notes are on the crystal's structure and ground state.", "The gap in r²SCAN is typically 20 to 30% too narrow, by our tests."], "caution": "Some of these results are doubtful; see the notes after them.", "values": {"has_imaginary_modes": false, "highest_frequency_cm-1": 1440, "optical_frequencies_at_gamma_cm-1": [105, 117, 160, 193, 211, 211, 213, 217, 244, 265, 282, 301, 309, 327, 334, 368, 402, 404, 580, 588, 613, 640, 724, 795, 961, 966, 1205, 1236, 1309, 1314], "highest_longitudinal_frequency_at_gamma_cm-1": 1440, "frequencies_at_zone_boundary_cm-1": {"q = (1, 0, 0)": [44, 150, 152, 169, 174, 187, 189, 203, 224, 231, 253, 254, 267, 275, 306, 316, 329, 331, 388, 417, 439, 555, 596, 643, 649, 729, 796, 953, 958, 1197, 1242, 1360, 1388], "q = (0, 0, 1/2)": [68, 87, 120, 134, 136, 175, 186, 197, 206, 220, 234, 246, 259, 291, 293, 299, 336, 358, 375, 395, 470, 569, 596, 623, 629, 771, 796, 963, 966, 1217, 1222, 1323, 1327], "q = (1/2, 1/2, 0)": [76, 132, 152, 165, 175, 186, 203, 209, 221, 243, 255, 266, 269, 288, 319, 325, 349, 350, 396, 403, 429, 595, 596, 625, 627, 725, 795, 937, 953, 1234, 1264, 1310, 1390], "q = (1, 0, 1/2)": [90, 139, 153, 161, 174, 179, 206, 210, 234, 240, 242, 255, 286, 310, 312, 314, 329, 331, 335, 393, 472, 569, 582, 645, 652, 750, 784, 950, 960, 1208, 1226, 1345, 1389], "q = (1/2, 1/2, 1/2)": [115, 129, 147, 155, 173, 204, 205, 215, 251, 256, 266, 272, 285, 293, 306, 317, 329, 354, 374, 388, 437, 588, 602, 615, 631, 754, 784, 942, 946, 1247, 1275, 1327, 1333]}, "dispersion_cm-1": {"(ζ, 0, 0)": {"ζ = 0": [0, 0, 0, 105, 117, 160, 193, 211, 211, 213, 217, 265, 282, 283, 301, 313, 327, 368, 402, 404, 459, 580, 588, 613, 644, 726, 795, 962, 966, 1205, 1236, 1309, 1439], "ζ = 1/2*": [70, 87, 101, 155, 177, 184, 189, 207, 207, 221, 230, 240, 277, 279, 287, 329, 332, 369, 397, 410, 422, 569, 591, 636, 646, 727, 796, 954, 966, 1200, 1240, 1329, 1418], "ζ = 1": [44, 150, 152, 169, 174, 187, 189, 203, 224, 231, 253, 254, 267, 275, 306, 316, 329, 331, 388, 417, 439, 555, 596, 643, 649, 729, 796, 953, 958, 1197, 1242, 1360, 1388]}, "(0, ζ, 0)": {"ζ = 0": [0, 0, 0, 105, 160, 167, 193, 211, 213, 217, 244, 255, 265, 282, 301, 309, 334, 356, 368, 402, 492, 580, 588, 613, 640, 724, 795, 961, 966, 1205, 1309, 1314, 1360], "ζ = 1/2*": [78, 128, 150, 174, 189, 195, 204, 212, 224, 242, 244, 255, 270, 280, 324, 326, 342, 354, 398, 409, 425, 590, 597, 623, 625, 726, 795, 939, 950, 1234, 1289, 1330, 1352], "ζ = 1": [44, 150, 152, 169, 174, 187, 189, 203, 224, 231, 253, 254, 267, 275, 306, 316, 329, 331, 388, 417, 439, 555, 596, 643, 649, 729, 796, 953, 958, 1197, 1242, 1360, 1388]}, "(0, 0, ζ)": {"ζ = 0": [0, 0, 0, 105, 117, 160, 193, 211, 213, 217, 235, 265, 282, 285, 301, 320, 327, 353, 368, 404, 464, 580, 588, 613, 640, 773, 795, 961, 966, 1205, 1236, 1309, 1339], "ζ = 1/4*": [33, 69, 107, 113, 128, 163, 175, 206, 208, 216, 233, 262, 279, 287, 297, 308, 332, 352, 375, 400, 467, 573, 593, 616, 636, 772, 795, 962, 966, 1209, 1231, 1314, 1335], "ζ = 1/2": [68, 87, 120, 134, 136, 175, 186, 197, 206, 220, 234, 246, 259, 291, 293, 299, 336, 358, 375, 395, 470, 569, 596, 623, 629, 771, 796, 963, 966, 1217, 1222, 1323, 1327]}}, "density_of_states": {"bin_width_cm-1": 100, "percent_of_modes": [2, 17, 24, 15, 5, 6, 6, 6, 0, 6, 0, 0, 6, 6, 0]}, "mean_frequency_cm-1": 496, "mean_frequency_by_element_cm-1": {"Ca": 200, "Mg": 343, "B": 913, "O": 482}, "debye_temperature_of_the_mean_frequency_K": 952, "widest_gap_cm-1": 230, "branch_groups": [{"branches": 21, "range_cm-1": [0, 492], "kinetic_energy_percent": {"O": 52, "Ca": 28, "Mg": 14}}, {"branches": 2, "range_cm-1": [555, 603], "kinetic_energy_percent": {"O": 88, "B": 10}}, {"branches": 2, "range_cm-1": [613, 652], "kinetic_energy_percent": {"O": 89}}, {"branches": 2, "range_cm-1": [724, 799], "kinetic_energy_percent": {"B": 77, "O": 22}}, {"branches": 2, "range_cm-1": [937, 967], "kinetic_energy_percent": {"O": 99}}, {"branches": 4, "range_cm-1": [1197, 1440], "kinetic_energy_percent": {"B": 72, "O": 28}}], "zero_point_energy_meV_per_atom": 92.3, "vibrational_free_energy_meV_per_atom": {"50 K": 92, "100 K": 91, "200 K": 84, "298 K": 71, "600 K": -1, "1000 K": -149}, "vibrational_entropy_J_per_K_mol_atoms": {"50 K": 0.6, "100 K": 3.3, "200 K": 10.0, "298 K": 15.9, "600 K": 29.3, "1000 K": 40.9}, "isochoric_heat_capacity_J_per_K_mol_atoms": {"50 K": 1.8, "100 K": 6.5, "200 K": 13.0, "298 K": 16.5, "600 K": 21.5, "1000 K": 23.5}, "isochoric_specific_heat_at_298_K_J_per_g_K": 0.818, "mean_on_site_force_constant_N_per_m": {"Ca": 112, "Mg": 186, "B": 636, "O": 317}, "rms_displacement_along_one_axis_at_298_K_Å": null, "rms_displacement_along_one_axis_at_0_K_Å": null, "rms_displacement_by_axis_at_298_K_Å": null}, "structure": {"cell": {"a": 8.684, "b": 5.056, "c": 5.887, "beta": 118.44}, "sites": [["Ca", "4i", 0.2046, 0, 0.6808], ["Mg", "2a", 0, 0, 0], ["B", "4i", 0.4467, 0, 0.24], ["O", "4i", 0.2696, 0, 0.1384], ["O", "8j", 0.0401, 0.2663, 0.2872]], "relaxed_in": "r²SCAN", "starting_structure": "a calculated one, made by putting other elements into a structure from the Materials Project or the Crystallography Open Database and relaxing it with the learned potential PET-OMat"}, "ground_state": {"method": "r²SCAN", "program": "dft", "energy_above_hull_meV_per_atom": 7, "magnetic_order": "none"}, "notes_on_the_results": {"notes": ["No mode is imaginary at the wavevectors that were calculated. Between them the interpolation dips to 7i cm⁻¹ in a few modes, which is probably its own error.", "The zone's boundary is listed only where a wave doubles the cell. The softest mode there has 57% of its kinetic energy on O and 39% on Ca. O moves furthest.", "The displacements are unsettled and may be far off, and the sums at 50 to 200 K are less sure than the rest, since they rest on the longest waves, which the interpolation makes too soft.", "The dispersion's lines are in the reciprocal axes of the conventional cell, and run from Γ up to the wave that doubles the primitive cell. A point with * is interpolated, which is least sure for the lowest branches, and can make a real mode imaginary. At ζ = 0 the longitudinal modes have their shift for that direction. Here the interpolation may well make the lowest modes too soft."]}, "run_times": {"this_property": ["r²SCAN single point, 23 runs (11 atoms, 128 k-points): 11 to 17 s each on 4 vCPUs (AMD EPYC), summing to 5.5 min.", "r²SCAN single point, 69 runs (22 atoms, 64 k-points): 6 to 11 s each on 16 vCPUs (AMD EPYC), summing to 10 min.", "r²SCAN DFPT permittivity and Born charges with their ground state (11 atoms, 84 k-points, further k-points of its own for the field's response): 9 s on 16 vCPUs (AMD EPYC).", "phonopy, phonon spectrum and thermal properties from given force constants (11 atoms): 11 s on 4 vCPUs (Intel Xeon).", "phonopy, phonon density of states from given force constants (11 atoms): 5 s on 4 vCPUs (Intel Xeon).", "phonopy, phonon dispersion from given force constants (11 atoms): 2 s on 4 vCPUs (Intel Xeon).", "Together these used 3.2 vCPU-hours."]}}